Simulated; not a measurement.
{"formula": "CuMg5Cl12", "space_group": "C2/m", "property": "Bader charges", "method": {"name": "r²SCAN+U+rVV10 (U = 3 eV on Cu), with Bader's analysis of the density", "program": "our DFT code", "known_error": "In our tests on over 100 crystals, our DFT code's and VASP's mean charges of an element differed by 0.01 e in the median, and by about 0.3 e at most, in perchlorates, where our DFT code's match a calculation with all the electrons."}, "notes": ["Sites are numbered by element in the order of the structure's list, and are given only where an element's atoms differ by 0.05 e or more.", "A Bader charge is not an oxidation state: in a salt it's usually smaller, and in an alloy it also counts how the atoms share the space.", "Our own script averages the atoms' charges, and gives any maximum of the density on a bond between two like atoms of a non-metal or metalloid to those atoms.", "The remaining notes are on the crystal's structure and ground state.", "In our tests on five chlorides and bromides, the gap in r²SCAN with a U was up to 1.5 eV too narrow.", "r²SCAN+U+rVV10 can choose the wrong magnetic order, or give one to a crystal that really has none."], "caution": "The crystal's structure or ground state is in some doubt; see the notes after the results.", "values": {"mean_charges_e": {"Cu": 1.04, "Mg": 1.74, "Cl": -0.81}, "charges_of_unlike_sites_e": {"Cl1": -0.87, "Cl2": -0.82, "Cl3": -0.72, "Cl4": -0.87}, "mean_basin_volumes_Å3": {"Cu": 10.5, "Mg": 5.4, "Cl": 29.6}}, "structure": {"cell": {"a": 6.311, "b": 10.681, "c": 11.9, "beta": 101.58}, "sites": [["Cu", "2a", 0, 0, 0], ["Mg", "2d", 0, 0.5, 0.5], ["Mg", "4g", 0, 0.338, 0], ["Mg", "4h", 0, 0.1666, 0.5], ["Cl", "4i", 0.1234, 0, 0.3824], ["Cl", "4i", 0.3038, 0, 0.8759], ["Cl", "8j", 0.196, 0.1589, 0.1125], ["Cl", "8j", 0.1223, 0.3329, 0.3818]], "relaxed_in": "r²SCAN+U+rVV10 (U = 3 eV on Cu)", "starting_structure": "a calculated one from the Alexandria database"}, "ground_state": {"method": "r²SCAN+U+rVV10", "program": "our DFT code", "energy_above_hull_meV_per_atom": 13, "magnetic_order": "ferromagnetic", "kind_of_order_is_decided_in_this_method": false}, "notes_on_the_results": {"notes": ["The remaining notes are on the crystal's structure and ground state.", "The magnetic order is undecided, since the lowest states are too close to rank with confidence."]}, "run_times": {"this_property": ["Our DFT code, r²SCAN+U+rVV10 single point with Bader charges (18 atoms, 108 k-points, spin-polarised): 53 s on 16 vCPUs (Intel Xeon)."]}}